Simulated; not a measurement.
{"formula": "TiSe2", "space_group": "P-3m1", "property": "the optical frequencies, with the atoms that move in each", "method": {"name": "lattice dynamics at Γ, starting from the crystal as relaxed in r²SCAN0", "program": "our DFT code", "run_in": "r²SCAN0", "as_run": ["Our DFT code calculated the vibrations at Γ by perturbation theory in r²SCAN0, for the relaxed crystal."], "in_general": "The harmonic frequencies at the zone centre of the primitive cell are calculated in the ground state's own method and magnetic order, for a metal or an insulator. They leave out the longitudinal shift, anharmonicity and the rest of the zone, so they can't show that a crystal is stable. Against 15 or more crystals' measurements, r²SCAN's and HSE06's highest frequency was typically 2 or 3% off, more if soft. Our DFT code gives the force constants, or VASP the forces on displaced atoms, from which our own scripts take them. The scripts impose the crystal's symmetry and the acoustic sum rule, and find the modes."}, "notes": ["Our DFT code calculated the vibrations at Γ by perturbation theory in r²SCAN0, for the relaxed crystal."], "structure": {"cell": {"a": 3.563, "c": 6.354}, "sites": [["Ti", "1a", 0, 0, 0], ["Se", "2d", "1/3", "2/3", 0.2355]], "relaxed_in": "r²SCAN0", "starting_structure": "a measured one from the Crystallography Open Database"}, "values": {"lowest_optical_vibration_at_Γ_in_cm⁻¹": 95, "highest_vibration_at_Γ_without_the_longitudinal_shift_in_cm⁻¹": 330}, "notes_on_the_results": {"notes": ["Optical vibrations at Γ in cm⁻¹, each with the element that has the largest share of its kinetic energy: 95 (×2, 77% Ti), 150 (×2, 100% Se), 208 (100% Se), 330 (77% Ti).", "Each element's frequency in cm⁻¹, if one of its atoms moved in every primitive cell, all in step, with the other atoms held, as a root mean square over sites and directions: Ti 180 and Se 140. That leaves out the forces between an atom and its own copies, the nearest 3.6 Å away, so an atom that moved alone could be far faster. The root mean square of all the frequencies at Γ, with the three acoustic ones as zero, is 154 cm⁻¹."]}, "run_times": {"this_calculation": ["Our DFT code, r²SCAN0 DFPT Γ-point phonons with their ground state (3 atoms, 648 k-points): 2.4 min on 32 vCPUs (AMD EPYC)."]}}